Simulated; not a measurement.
{"film": "MoSi2", "face": "hexagonal MoSi₂(10-11)", "precursor": "MoCl4", "co_reactants": ["SiH3Cl"], "about": "A calculated cycle of thermal atomic layer deposition (ALD), in growth on one face of the film itself, so it says nothing of nucleation on another material. Its values are calculated, and use a measurement only where they say so. The precursor and the process may never have been tried, and volatility wasn't calculated. * marks an adsorbed species, (g) a gas and (s) a solid. Formulas show which atoms are joined, and no multiple bonds.", "caveat": "In rev-vdW-DF2's tests of this slab with Cl, CO and an adatom, a finer k-mesh than the energies' moved an energy of adsorption by up to 0.02 eV (1.5%), a wider cell (where the site was the same) by 0.02 eV (1.3%), and more held layers by 0.03 eV (2.0%), where the percentages are of those energies' mean size. The solid MoSi2 of a cycle's reactions is the usual form, against which this one's static energy is +0.028 eV an atom in rev-vdW-DF2. The film is taken to be this form of the crystal, though it may grow in another, or be amorphous.", "series": ["Thermal ALD on hexagonal MoSi₂(10-11) with SiH3Cl, in which the metal's precursor changes", "Thermal ALD on hexagonal MoSi₂(10-11) from MoCl4, in which the co-reactant changes", "Thermal ALD from MoCl4 and SiH3Cl, in which the film or its face changes"], "conditions": "MoCl4 at 10 Pa for 2 s, then SiH3Cl at 100 Pa for 10 s, each followed by 5 s in vacuum. Single MoCl4 units are in equilibrium with larger molecules, which are taken to land as such units with no barrier.", "method": {"slab": "The slab was cut from the crystal at rev-vdW-DF2's lattice (a = 4.612, c = 6.600 Å), and is 6.8 Å thick, with its lowest 45% of atoms held and Si outermost. In rev-vdW-DF2 it had the lowest surface energy, by only 0.7%, of 24 endings of 6 low-index faces that aren't polar, each in its smallest cell, at chemical potentials midway between those of the film's equilibria with its two neighbouring solids.", "dft": "Plane-wave PAW DFT in our DFT code. Each adsorbed fragment and each step was calculated alone on a slab about 11 to 14 Å wide. Learned potentials proposed poses and paths, and rev-vdW-DF2 gave the structures and the adsorbates' harmonic vibrations. r²SCAN+rVV10, optB88-vdW and RPBE are single points on those. optB88-vdW is close kin to rev-vdW-DF2, so their agreement shows little. RPBE has no dispersion, and can leave a molecule unbound on those structures, which acts as a false barrier to its landing, so its kinetics means little for bulky precursors.", "network": "The steps were listed by rule: the loss of each ligand, the scissions of small fragments, chosen transfers of H and of ligands, and the ways to volatile products. A step outside that list may be faster. A metal complex or silane that any of our cycles doses is taken only in the pose in which it lands, even where a step makes it on the face. Some have a form that is lower by 0.2 to about 2 eV, so such a step can be far too slow.", "rates": "Harmonic transition-state theory, on the adsorbates' own modes less a saddle's lowest, with those under 50 cm⁻¹ raised to that, and ideal gases with their full entropy. There's no tunnelling, and equivalent paths count once. Diffusion and a molecule's landing in its adsorbed state are assumed to have no barrier. An atom joins or leaves a solid, with no barrier, as a bare adatom. On a flat face a lone one usually lies well above the solid, so the last ligand may leave more easily at a real step or island. A metal atom can also do so with one of the face's O, as at a kink, and in a further run with one halogen. Either can give etching, which may or may not be real. Where DFT's layers of a compound film's own elements, or of Al or Zn, gather into islands, atoms also pass straight between those and the solids, which can speed etching as well as growth, though a step's values are a lone adatom's. Other atoms first have to leave theirs.", "simulation": "Our own mean-field rate equations, with 15 sites a nm² and nothing fitted to measurements, ran from the clean face for up to 100 cycles. Residues can go on building up for thousands, so even a growth that isn't marked as still changing may later fall, or stop. By-products never return, one with a metal, Si or B but no C or H leaves no faster than its vapour pressure in that functional allows (where it isn't also a reactant, and the calculated solids and 100 Pa of O2 can make it up; RPBE's is often many powers of ten above the others', and can give false etching), and the face keeps its structure. In a cycle, residues stay on top and block the face, and a solid that their chemical potentials favour is only noted. The precursor was also run by itself, on the steps that all its cycles on this face share, and once more with its metal's carbides, nitrides, oxides and phosphides free to grow and one atomic layer of the film within reach. Any carbon of its own can also become graphite, with no barrier, in a third such run, and in no other. In those three its own O, and its N except on a nitride, are crowded as its other fragments are. No other solid has a surface of its own, so the model can miss the growth of an oxide that ends a real window. The cycles ended sooner only where they repeated exactly, or were very slow to integrate. Any others are marked as still changing if their deposit varied by over 5% plus 0.005 atoms a nm² in the last 30, unless they swing. A swing's mean can depend on the time steps. The metal and each calculated compound of the film's two elements can grow, with no barrier to nucleation or to mixing, though a bare metal atom reaches a compound only through its pure solid, and one atomic layer of the earlier film can react in each cycle, or in the whole of a reactant's run by itself. Many windows rest on that depth. Si or B that nothing takes up stays adsorbed, so its dose limits itself by assumption. Bare foreign adatoms that are under 1e-20 a site name no solid, unless the face also holds islands of them, or bare carbon chains.", "crowding": "A fragment's binding weakens as in DFT's layers of it, or of one with the same two or more atoms other than H, and steeply beyond the densest, which a small cell can make too sharp for a large ligand. Any other, and NH3, is raised by the layer's spreading pressure times its van der Waals footprint, and if it's volatile by at most its binding. Any attraction in DFT's layers is left out, unless single atoms gather into islands. A gas with a calculated vapour pressure counts as volatile above 1e-4 Pa, a sharp switch that can itself start or stop the growth. Only this cycle's own layers lend their curves, so another cycle on this face may crowd the same fragment differently. A molecule that may lie on top of the layer takes almost no room, so one that evaporates slowly can pile up past a layer. A metal complex's saddle is raised as its reactants are, and any other by the mean of its two sides. There are no hydrogen bonds between unlike species, so NH3 and H2O are hindered too much. In 5678 of our rev-vdW-DF2 calculations of a fragment or a saddle in a layer of another, made after this rule was chosen, the mean rise was 0.52 eV, and 0.80 eV by this rule, whose mean error was 0.50 eV (77% of the rises' mean size). 40% of those layers were of O, CO, Cl or F, and 75% on pure metals. A full layer can jam, since a step's products need their whole size in it, which can give a false lack of growth. Growth can be very sensitive to those sizes: making one residue 7% smaller cut one cycle's a hundredfold, and giving fragments that differ only in H their own sizes, in place of one, moved some onsets by over 200 K, in several functionals alike. The model also assumes that H crowds only H, that bare metal atoms crowd only each other, that a co-reactant's own O, N, halogen, Si, B, Al or Zn species crowd only each other (but for O beside a halide or oxide precursor), and that all the rest crowd each other. In DFT's layers those groups do crowd each other. The assumption stands in for a real layer's defects and for reactions on top of it, so the groups' amounts can add up to more than a real face holds. One further run has a single group."}, "checks_against_measurements": ["This model missed our pass mark against published processes (70% of each outcome right, and temperatures within 50 K, better than guessing their median and 75% in order). So did an earlier version, whose cases guided its changes. It ran at its own doses, on flat faces, and is fitted to no case, but wasn't built blind to any. Growth counted, self-limited or not, at any temperature that the paper tried, unless one foreign solid stayed favoured. The figures are rev-vdW-DF2's. Its new cases are too few for a pass. Of 6 processes that grew the metal, it grew it in 3, but all of those are just old cases with one more dose. In 6 that grew an oxide or a nitride, it grew no metal, but nothing else either. For 7 precursors, its temperatures of decomposition were a mean 219 K from the published ones (42% of the absolute temperature; +162 K with its sign), or 120 K (23%; +40 K) if their carbon can become graphite, against 85 K for guessing their median. Many of the published ones are only upper bounds, and one is disputed. On the old cases, which are no test of the changes, it grew the metal in 19 of the 24 that did (RPBE in 4, and rev-vdW-DF2 in 2 if every adsorbate crowds every other), and wrongly in 3 of the 11 that didn't. It was off by 78 K (16%; +58 K) in 18 lowest reported temperatures of growth, against 47 K for guessing, and by 267 K (50%; +255 K) in 8 of decomposition, or 126 K (24%; +37 K) with graphite, against 86 K. Temperatures outside 50 to 650 °C count as those ends, and without graphite 9 of the 15 precursors didn't decompose below 650 °C. Most of the processes that grew the metal burn the ligands of Ru, Rh or Ir, and none confirms the model's growth from a chloride, or of a silicide or an aluminide.", "The model also missed our pass mark on published processes for Co, Cu, Ni, Pt, W and four nitrides, with no silicide or aluminide among them. They were listed beforehand, but the model was then changed after runs on closely related cycles, and a few weren't calculated. In rev-vdW-DF2 it grew the metal in 13 of 15 that did (7 if every adsorbate crowds every other, and 4 in RPBE), though two of those were only a Cu precursor's own decomposition. The count stayed at 13 until more of nitrogen's steps were added, which made it 14, but that came after these results had been seen, so the gain is no test. It grew the metal in just 2 of 12 more that had been set aside as poorer tests. It grew a conducting nitride in 2 of 10 that did, and only from 450 °C. Of 28 that gave an oxide, another nitride or nothing, it wrongly grew the conductor in 11 (4 with that crowding), and nothing in 14. With O₂ or O₃ as the only co-reactant, all 12 processes of Co, Cu, Ni and W really gave oxides, but it gave the metal in 7. It was off by a mean 122 K (23% of the absolute temperature; +89 K with its sign) in 11 lowest reported temperatures of growth, most of all on the nitrides, against 79 K for guessing their median. In 11 temperatures of decomposition, many only bounds and none on Cu or Ni, it was off by 264 K (51%; +264 K), or 135 K (26%; +84 K) with graphite, against 66 K. Those figures count as 650 °C the 2 that didn't grow below that, and the 7 that didn't decompose (1 with graphite).", "Against the tabulated enthalpies of 26 whole reactions of 12 precursors (halides, carbonyls and RuO₄), for each molecule of precursor, the mean absolute error was 1.57 eV (47% of the mean size) in rev-vdW-DF2, 1.59 (47%) in r²SCAN+rVV10, 1.94 (57%) in optB88-vdW and 1.76 (52%) in RPBE. Every one was too far uphill in every method, so the methods' spread doesn't show this error. VASP repeated three of them in all but RPBE, and was a further 0.05 to 0.36 eV uphill (2% to 13% of the error). In rev-vdW-DF2, 93 differences between them of over 0.3 eV (5.1 on average) were 15% off, and 95% had the right sign. So rev-vdW-DF2 missed our pass mark (0.5 eV and 15%). For 3 that burn two precursors' ligands, the mean absolute error was 5.53 eV (8.9% of the mean size) in rev-vdW-DF2, 4.46 (7.1%) in r²SCAN+rVV10, 5.67 (9.1%) in optB88-vdW and 4.88 (7.8%) in RPBE. So rev-vdW-DF2 missed our pass mark (the same).", "Against 15 barriers of small molecules on Ru, Rh, Ir and NiAl, derived from measurements (three are those of functionals that match molecular beams, one of them RPBE), the mean absolute error was 0.41 eV (46% of the mean size) in rev-vdW-DF2, 0.50 (55%) in r²SCAN+rVV10, 0.35 (39%) in optB88-vdW and 0.16 (18%) in RPBE. On average rev-vdW-DF2 put the 7 from the gas 0.56 eV (77%) too low, the 5 splittings on the surface 0.29 eV (31%) too low and the 3 recombinations 0.28 eV (22%) too high. In rev-vdW-DF2, 29 differences between them of over 0.2 eV (0.87 on average) were 58% off, and 86% had the right sign. So rev-vdW-DF2 missed our pass mark (0.2 eV and 25%, with differences under 50% off and 85% right in sign). RPBE met it. Trends between faces are barely tested. No measured case had a halogen, a precursor or a large ligand, or was on Mo or a silicide.", "Against 9 binding energies of H, O and small molecules on Ru, Rh and Ir, derived from measurements, the mean absolute error was 0.33 eV (29% of the mean size) in rev-vdW-DF2, 0.49 (43%) in r²SCAN+rVV10, 0.33 (29%) in optB88-vdW and 0.29 (25%) in RPBE. In rev-vdW-DF2, all of them were too strong. RPBE's error is mostly that of NH₃ and two alkanes, which it binds too weakly or not at all. In rev-vdW-DF2, 7 differences between them of over 0.2 eV (0.61 on average) were 25% off, and 100% had the right sign. So rev-vdW-DF2 missed our pass mark (0.2 eV and 25%, with differences under 50% off and 85% right in sign). Trends between faces are barely tested. No measured case had a halogen, a precursor or a large ligand, or was on Mo or a compound."], "this_network": {"fragments": 25, "steps": {"with a saddle": 27, "with no saddle on their lowest proposed path": 4, "with an estimated top": 1, "dropped, since a fragment of theirs falls apart by itself": 1}, "layers": 7}, "how_steps_are_given": "All are for the bare face, and count from reactants that lie apart, so crowding changes them. A rate is the constant times each reactant's coverage, and a landing's is for one site at its dose's pressure. The lists of fastest steps rank only scissions, chosen transfers and desorption, and not additions or most other reverse steps, which may be faster.", "cycle": {"simulation": "rev-vdW-DF2's at 300 °C", "outcome": "self-limited growth; a dose converts or removes nearly all of the main solid within reach, so the amounts may depend on that assumed depth", "its last cycle's balance for each Mo atom, to two figures, without traces but with side reactions, which an endless supply of gas can make huge": "MoCl4(g) + 4.1 SiH3Cl(g) → MoSi2(s) + 0.53 SiCl4(g) + 0.3 SiHCl3(g) + 1.3 SiCl2(g) + 4.8 H2(g) + 2.5 HCl(g)", "route": "One closed route along that cycle's net flows, for one unit of MoSi2. Others run beside it, so its net reaction needn't be the balance.", "net": {"reaction": "MoCl4(g) + 2 SiH3Cl(g) → MoSi2(s) + 6 HCl(g)", "electronic energy, and free energy at 200, 300 and 400 °C with each gas at 1 bar, in eV": {"rev-vdW-DF2": [0.17, -1.42, -1.73, -2.05], "r²SCAN+rVV10": [0.57, -1.01, -1.33, -1.65], "optB88-vdW": [1.0, -0.59, -0.9, -1.22], "RPBE": [0.66, -0.93, -1.24, -1.56]}, "by_other_methods": {"about": "Enthalpy at 298 K, partly from measurement. The gases and the solid's free atoms are in each method, in Gaussians, with rev-vdW-DF2's vibrations. It has no spin–orbit coupling, whose lowering of a heavy atom would put deposition further downhill. No rate or simulation uses it. Against the tabulated enthalpies of 12 reductions of gaseous halides and oxides by H₂, the mean absolute error was 0.46 eV (20% of the mean size) in ωB97M-V, 0.55 (23%) in ωB97M(2) and 0.35 (15%) in CCSD(T). So ωB97M-V missed our pass mark (0.5 eV and 15%). On the 26 reactions by which the slabs' methods were checked, the mean absolute error was 0.72 eV (21% of the mean size) in ωB97M-V, 0.85 (25%) in ωB97M(2) and 0.32 (9.4%) in CCSD(T). On the 3 that burn ligands, the mean absolute error was 1.68 eV (2.7% of the mean size) in ωB97M-V, 1.68 (2.7%) in ωB97M(2) and 0.32 (2.1%) in CCSD(T) (on the 1 that gave a value). No scored case had Rh or Ir.", "enthalpy_at_25_°C_eV": {"CCSD(T)": -1.13, "ωB97M-V": -0.78, "ωB97M(2)": -0.66}}}, "doses": [{"dose": "MoCl4", "sum": "MoCl4(g) → Mo(s) + 4 Cl*", "steps": [{"step": "MoCl4(g) → MoCl4*", "rev-vdW-DF2": [-2.53, 0.0, 3.7, 3.7, 3.6], "r²SCAN+rVV10": [-2.47, 0.0, 3.7, 3.7, 3.6], "optB88-vdW": [-2.44, 0.0, 3.7, 3.7, 3.6], "RPBE": [-0.78, 0.0, 3.7, 3.7, 3.6]}, {"step": "MoCl4* → MoCl3* + Cl*", "rev-vdW-DF2": [-1.05, 0.07, 11.7, 11.8, 11.9], "r²SCAN+rVV10": [-1.05, 0.19, 10.4, 10.8, 11.0], "optB88-vdW": [-1.09, 0.01, 12.3, 12.3, 12.3], "RPBE": [-0.85, 0.17, 10.6, 10.9, 11.1], "bonds_at_the_saddle": "Mo–Cl 3.02 Å", "log10_prefactor": 12.4}, {"step": "MoCl3* → MoCl2* + Cl*", "note": "Its lowest proposed path had no saddle. Any further barrier is the height of a pose on that path over the lowest one.", "rev-vdW-DF2": [-0.58, 10.0, 10.5, 10.9], "r²SCAN+rVV10": [-0.9, 0.3, 9.9, 10.4, 10.8], "optB88-vdW": [-0.54, 0.3, 9.9, 10.5, 10.9], "RPBE": [-0.8, 0.01, 12.9, 12.9, 13.0], "log10_prefactor": 13.1}, {"step": "MoCl2* → MoCl* + Cl*", "rev-vdW-DF2": [-0.35, 0.41, 8.0, 8.8, 9.3], "r²SCAN+rVV10": [-0.36, 0.57, 6.3, 7.4, 8.1], "optB88-vdW": [-0.36, 0.42, 8.0, 8.8, 9.3], "RPBE": [0.53, 6.8, 7.8, 8.5], "bonds_at_the_saddle": "Mo–Cl 2.82 Å", "log10_prefactor": 12.4}, {"step": "MoCl* → Mo* + Cl*", "rev-vdW-DF2": [0.74, 1.31, -1.5, 0.9, 2.7], "r²SCAN+rVV10": [0.94, 1.35, -1.9, 0.6, 2.4], "optB88-vdW": [0.71, 1.32, -1.5, 0.9, 2.6], "RPBE": [1.01, 1.33, -1.6, 0.8, 2.6], "bonds_at_the_saddle": "Mo–Cl 2.89 Å", "log10_prefactor": 12.5}, {"step": "Mo* → Mo(s)", "reaction_energy_eV": {"rev-vdW-DF2": -1.06, "r²SCAN+rVV10": -1.18, "optB88-vdW": -0.98, "RPBE": -0.94}}]}, {"dose": "SiH3Cl", "sum": "Mo(s) + 2 SiH3Cl(g) + 4 Cl* → MoSi2(s) + 6 HCl(g)", "steps": [{"step": "SiH3Cl(g) → SiH3Cl*", "times": "2", "rev-vdW-DF2": [-0.35, 0.0, 5.0, 5.0, 4.9], "r²SCAN+rVV10": [-0.34, 0.0, 5.0, 5.0, 4.9], "optB88-vdW": [-0.41, 0.0, 5.0, 5.0, 4.9], "RPBE": [0.15, 0.15, 0.9, 1.5, 1.9]}, {"step": "SiH3Cl* → SiH2Cl* + H*", "times": "2", "note": "In DFT further bonds parted beyond its top.", "rev-vdW-DF2": [-0.93, 0.25, 9.6, 10.0, 10.3], "r²SCAN+rVV10": [-1.04, 0.25, 9.6, 10.0, 10.3], "optB88-vdW": [-0.67, 0.28, 9.3, 9.8, 10.1], "RPBE": [-0.57, 0.36, 8.4, 9.0, 9.5], "bonds_at_the_saddle": "Si–H 1.51 Å", "log10_prefactor": 12.2}, {"step": "SiH2Cl* → SiHCl* + H*", "times": "2", "note": "Its lowest proposed path had no saddle. Any further barrier is the height of a pose on that path over the lowest one.", "rev-vdW-DF2": [-0.55, 0.02, 12.1, 12.1, 12.2], "r²SCAN+rVV10": [-0.7, 0.0, 13.0, 13.1, 13.1], "optB88-vdW": [-0.68, 0.0, 13.0, 13.0, 12.9], "RPBE": [-0.58, 0.0, 12.4, 12.3, 12.3], "log10_prefactor": 12.3}, {"step": "SiHCl* → SiCl* + H*", "times": "2", "note": "Its lowest proposed path had no saddle. Any further barrier is the height of a pose on that path over the lowest one.", "rev-vdW-DF2": [-0.48, 0.06, 13.0, 13.1, 13.1], "r²SCAN+rVV10": [-0.57, 0.05, 13.0, 13.1, 13.1], "optB88-vdW": [-0.37, 0.2, 11.5, 11.9, 12.2], "RPBE": [-0.48, 0.06, 13.0, 13.1, 13.1], "log10_prefactor": 13.6}, {"step": "SiCl* → Cl* + Si*", "times": "2", "rev-vdW-DF2": [-0.2, 0.68, 5.3, 6.5, 7.4], "r²SCAN+rVV10": [-0.31, 0.84, 3.6, 5.2, 6.3], "optB88-vdW": [-0.21, 0.7, 5.0, 6.3, 7.3], "RPBE": [0.0, 0.79, 4.1, 5.6, 6.6], "bonds_at_the_saddle": "Si–Cl 2.51 Å", "log10_prefactor": 12.5}, {"step": "1/2 Mo(s) + Si* → 1/2 MoSi2(s)", "times": "2", "reaction_energy_eV": {"r²SCAN+rVV10": -0.3, "optB88-vdW": -0.24, "RPBE": -0.3}}, {"step": "Cl* + H* → HCl*", "times": "6", "rev-vdW-DF2": [1.51, 1.73, -4.1, -1.0, 1.2], "r²SCAN+rVV10": [1.76, 1.96, -6.6, -3.1, -0.5], "optB88-vdW": [1.52, 1.77, -4.6, -1.4, 0.9], "RPBE": [1.17, 1.53, -2.0, 0.8, 2.7], "bonds_at_the_saddle": "Cl–H 1.50 Å", "log10_prefactor": 14.2}, {"step": "HCl* → HCl(g)", "times": "6", "rev-vdW-DF2": [0.26, 0.26, 11.6, 11.9, 12.1], "r²SCAN+rVV10": [0.26, 0.26, 11.5, 11.8, 12.1], "optB88-vdW": [11.2, 11.6, 11.8], "RPBE": [-0.02, 0.0, 13.0, 13.1, 13.1], "log10_prefactor": 14.1}]}]}, "competing_reactions": {"fastest_steps_of_each_reactant_and_ligand": {"MoCl4*": [{"step": "MoCl4* → MoCl3* + Cl*", "values": "as above"}, {"step": "MoCl4* + Si* → MoCl3* + SiCl*", "rev-vdW-DF2": [-0.85, 0.35, 8.9, 9.6, 10.0], "r²SCAN+rVV10": [-0.74, 0.58, 6.5, 7.6, 8.3], "optB88-vdW": [-0.88, 0.33, 9.2, 9.8, 10.2], "RPBE": [-0.85, 0.57, 6.6, 7.7, 8.4], "bonds_at_the_saddle": "Mo–Cl 2.90 Å, Cl–Si 3.14 Å", "log10_prefactor": 12.7}, {"step": "MoCl4* + H* → MoCl3* + HCl*", "note": "Its top is the highest of several saddles.", "rev-vdW-DF2": [0.46, 1.12, 1.3, 3.3, 4.7], "r²SCAN+rVV10": [0.7, 1.21, 0.3, 2.5, 4.0], "optB88-vdW": [0.42, 1.2, 0.5, 2.6, 4.2], "RPBE": [0.32, 1.13, 1.2, 3.2, 4.6], "bonds_at_the_saddle": "Mo–Cl 2.60 Å, Cl–H 1.55 Å", "log10_prefactor": 13.2}, {"step": "MoCl4* → MoCl4(g)", "rev-vdW-DF2": [2.53, 2.53, -7.9, -3.4, -0.3], "r²SCAN+rVV10": [2.47, 2.47, -7.2, -2.8, 0.2], "optB88-vdW": [2.44, 2.44, -6.9, -2.5, 0.5], "RPBE": [0.78, 0.78, 10.8, 12.1, 12.9], "log10_prefactor": 18.9}], "SiH3Cl*": [{"step": "SiH3Cl* → SiH3Cl(g)", "rev-vdW-DF2": [0.35, 0.35, 11.8, 12.2, 12.5], "r²SCAN+rVV10": [0.34, 0.34, 11.8, 12.3, 12.5], "optB88-vdW": [0.41, 0.41, 11.1, 11.6, 12.0], "RPBE": [-0.15, 0.0, 13.0, 13.1, 13.1], "log10_prefactor": 15.2}, {"step": "SiH3Cl* → SiH2Cl* + H*", "values": "as above"}, {"step": "SiH3Cl* → SiH3* + Cl*", "note": "In DFT further bonds parted beyond its top.", "rev-vdW-DF2": [-1.02, 0.22, 9.6, 10.0, 10.2], "r²SCAN+rVV10": [-1.25, 0.22, 9.6, 9.9, 10.2], "optB88-vdW": [-0.88, 0.25, 9.3, 9.7, 10.0], "RPBE": [-0.57, 0.35, 8.2, 8.8, 9.3], "bonds_at_the_saddle": "Si–Cl 2.08 Å", "log10_prefactor": 11.9}]}, "the_precursor_alone": {"gases_given_off_less_taken_up_per_nm2": {"MoCl4(g)": -9.7, "SiCl4(g)": 6.1, "SiCl2(g)": 3.9, "MoCl3(g)": 0.025}, "left_on_each_nm2": {"Cl*": 5.2, "MoCl*": 0.5, "MoCl2*": 0.37}, "one_of_its_routes": "1/2 MoSi2(s) + MoCl4(g) → 3/2 Mo(s) + SiCl4(g)", "steps": [{"step": "MoCl4(g) → MoCl4*", "values": "as above"}, {"step": "MoCl4* → MoCl3* + Cl*", "values": "as above"}, {"step": "MoCl3* → MoCl2* + Cl*", "values": "as above"}, {"step": "MoCl2* → MoCl* + Cl*", "values": "as above"}, {"step": "MoCl* → Mo* + Cl*", "values": "as above"}, {"step": "Mo* → Mo(s)", "values": "as above"}, {"step": "3/5 MoSi2(s) → 1/5 Mo3Si(s) + Si*", "times": "5/6", "reaction_energy_eV": {"rev-vdW-DF2": 0.19, "r²SCAN+rVV10": 0.17, "optB88-vdW": 0.14, "RPBE": 0.19}}, {"step": "Mo3Si(s) → 3 Mo(s) + Si*", "times": "1/6", "reaction_energy_eV": {"rev-vdW-DF2": 0.83, "r²SCAN+rVV10": 0.93, "optB88-vdW": 0.74, "RPBE": 0.85}}, {"step": "Cl* + Si* → SiCl*", "rev-vdW-DF2": [0.2, 0.88, 3.6, 5.2, 6.4], "r²SCAN+rVV10": [0.31, 1.15, 0.8, 2.9, 4.4], "optB88-vdW": [0.21, 0.91, 3.3, 5.0, 6.2], "RPBE": [0.0, 0.79, 4.6, 6.1, 7.1], "bonds_at_the_saddle": "Si–Cl 2.51 Å", "log10_prefactor": 13.0}, {"step": "SiCl* + Cl* → SiCl2*", "rev-vdW-DF2": [0.46, 0.65, 5.3, 6.5, 7.4], "r²SCAN+rVV10": [0.57, 0.81, 3.7, 5.2, 6.2], "optB88-vdW": [0.36, 0.58, 6.1, 7.2, 7.9], "RPBE": [0.35, 0.87, 3.0, 4.6, 5.8], "bonds_at_the_saddle": "Cl–Si 2.44 Å", "log10_prefactor": 12.3}, {"step": "SiCl2* + Cl* → SiCl3*", "rev-vdW-DF2": [0.86, 1.19, 0.1, 2.3, 3.8], "r²SCAN+rVV10": [0.97, 1.29, -1.0, 1.3, 3.0], "optB88-vdW": [0.79, 1.15, 0.4, 2.6, 4.1], "RPBE": [0.55, 0.93, 2.8, 4.6, 5.8], "bonds_at_the_saddle": "Cl–Si 2.10 Å", "log10_prefactor": 12.7}, {"step": "SiCl3* + Cl* → SiCl4*", "rev-vdW-DF2": [0.81, 1.6, -4.2, -1.2, 0.9], "r²SCAN+rVV10": [0.85, 1.77, -5.9, -2.6, -0.3], "optB88-vdW": [0.78, 1.64, -4.5, -1.5, 0.7], "RPBE": [1.39, -1.9, 0.7, 2.5], "bonds_at_the_saddle": "Si–Cl 2.24 Å", "log10_prefactor": 12.9}, {"step": "SiCl4* → SiCl4(g)", "rev-vdW-DF2": [0.42, 0.42, 11.8, 12.4, 12.7], "r²SCAN+rVV10": [0.43, 0.43, 11.7, 12.3, 12.7], "optB88-vdW": [0.54, 0.54, 10.6, 11.4, 11.9], "RPBE": [-0.22, 0.0, 13.0, 13.1, 13.1], "log10_prefactor": 16.1}]}, "by_thermodynamics": {"MoCl4": {"reaction": "8/7 MoSi2(s) + MoCl4(g) → 3/7 Mo5Si3(s) + SiCl4(g)", "electronic energy, and free energy at 200, 300 and 400 °C with each gas at 1 bar, in eV": {"rev-vdW-DF2": [-2.18, -2.01, -1.98, -1.94], "r²SCAN+rVV10": [-2.03, -1.86, -1.82, -1.79], "optB88-vdW": [-2.17, -2.0, -1.96, -1.93], "RPBE": [-1.78, -1.61, -1.58, -1.54]}}, "SiH3Cl": {"reaction": "SiH3Cl(g) → 3/4 Si(s) + 1/4 SiCl4(g) + 3/2 H2(g)", "electronic energy, and free energy at 200, 300 and 400 °C with each gas at 1 bar, in eV": {"rev-vdW-DF2": [-0.21, -0.53, -0.59, -0.65], "r²SCAN+rVV10": [-0.18, -0.5, -0.56, -0.62], "optB88-vdW": [-0.17, -0.5, -0.56, -0.62], "RPBE": [-0.01, -0.33, -0.39, -0.45]}}}, "decomposition_in_the_gas": {"method": "Single points in Gaussian bases in our DFT code, on PBE0-D3(BJ) structures, for the single steps that a search with the learned potential OrbMol-v2 found likeliest. Saddles have transition-state theory's rates, and bonds that break without one a ceiling, from rejoining at every collision. The rates are for 10 Pa of the vapour in 100 Pa of N2, and are forward ones alone, so less is lost where the products rejoin. Surfaces, chains and routes of several steps aren't counted, and can be far faster. Against 5 measured rates of silanes' and aluminium alkyls' eliminations at high pressure, the rates were off by a mean factor of 18.1 in ωB97M-V, 19.8 in PBE0-D3(BJ) and 86.0 in r²SCAN-D4. As free-energy barriers, in ωB97M-V, 8 differences between them of over 0.2 eV (0.68 on average) were 29% off, and 100% had the right sign. So ωB97M-V missed our pass mark (tenfold, with differences under 50% off and 85% right in sign). No transition metal's rate was checked, nor the slowing at low pressure. These rates aren't in the simulation.", "MoCl4": {"fastest_at_400_°C": "MoCl4 → MoCl3 + Cl", "log10 of a ceiling on the calculated channels' forward rate per second at 200, 300 and 400 °C": {"ωB97M-V": [-19.1, -13.3, -9.4], "PBE0-D3(BJ)": [-20.2, -14.2, -10.2], "r²SCAN-D4": [-22.6, -16.1, -11.7], "ωB97M(2)": [-20.0, -14.1, -10.0], "CCSD(T)": [-18.8, -13.1, -9.2]}}, "SiH3Cl": {"fastest_at_400_°C": "SiH3Cl → SiHCl + H2", "log10 of the calculated channels' forward rate per second at 200, 300 and 400 °C": {"ωB97M-V": [-16.1, -11.2, -7.7], "PBE0-D3(BJ)": [-14.9, -10.2, -6.9], "r²SCAN-D4": [-14.4, -9.8, -6.6], "ωB97M(2)": [-17.2, -12.1, -8.5], "CCSD(T)": [-16.5, -11.5, -8.0]}}}}, "simulated_growth": {"about": "Simulated every 25 °C. Growth is the metal's atoms a nm² in the last cycle, and counts from 0.15. That deposit may then still be changing, by tenfold or more. What one reactant deposits otherwise is named at about that share, and etching is a net loss of the metal. Such rates assume an endless supply of gas. Self-limited growth needn't be saturated, since the cycle may clear the residues that stop a reactant by itself. A window is where growth is self-limited, the metal's share of the deposit is within 9 at.% of the film's, the precursor doesn't go on depositing with its residues, and no foreign solid is named. One is named only if it's favoured at the end of every dose (in unlimited growth, of the precursor's), among the elements and the incomplete set of compounds, nearly all binary, that were calculated. The face also has to hold over one atom a nm² of each of its foreign elements, even if only in whole ligands, so a solid may be favoured within a window too. Of several, the one that gains most for each of its atoms is named, though another may be more stable. All four functionals put every checked deposition from a halide, a carbonyl or RuO4 too far uphill, by about half of its enthalpy's mean size, so a lack of growth, or etching, may be false even where they agree.", "doubt": "Near or below the simulated amounts of Cl*, DFT's layers rebuild the face or react, so their saturation is unsure, and a real face may go on reacting.", "rev-vdW-DF2": {"outcomes": {"50 to 150 °C": "no growth of MoSi2", "175 °C": "self-limited growth, off the film's composition", "225 to 650 °C": "self-limited growth; a dose converts or removes nearly all of the main solid within reach, so the amounts may depend on that assumed depth"}, "°C": [100, 150, 350], "Mo in a cycle": [0, 16, 16], "Si in a cycle": [0, 32, 32], "Mo from the precursor alone": [0, 0.0093, 0.026, 0, 0, 0, -0.0063], "at_150_°C_where_the_cycles_give_no_growth": {"most_limiting_step": "MoCl* → Mo* + Cl*, in the dose and purge of SiH3Cl. Its barrier on the bare face is 1.31 eV. Made ten times faster both ways, it raises the growth a few cycles later from 0.08 to 0.66, the most of 12 tried that pile up no residue. It makes a bare adatom, which real growth may not need."}}, "r²SCAN+rVV10": {"outcomes": {"50 to 150 °C": "no growth of MoSi2", "175 to 250 °C": "self-limited growth, off the film's composition", "325 to 625 °C": "self-limited growth; a dose converts or removes nearly all of the main solid within reach, so the amounts may depend on that assumed depth", "650 °C": "etching; a dose converts or removes nearly all of the main solid within reach, so the amounts may depend on that assumed depth"}, "°C": [100, 150, 350], "Mo in a cycle": [0, 0.027, 7.5], "Si in a cycle": [0, 0.0071, 15, 22], "Mo from the precursor alone": [0, 0, 0.028, -0.016, 0, -0.0057, -0.05], "at_150_°C_where_the_cycles_give_no_growth": {"most_limiting_step": "MoCl* → Mo* + Cl*, in the dose and purge of SiH3Cl. Its barrier on the bare face is 1.35 eV. Made ten times faster both ways, it raises the growth a few cycles later from 0.027 to 0.17, the most of 12 tried that pile up no residue. It makes a bare adatom, which real growth may not need."}}, "optB88-vdW": {"outcomes": {"50 °C": "no growth of MoSi2, with solid MoCl2 favoured", "75 to 150 °C": "no growth of MoSi2", "175 to 200 °C": "self-limited growth, off the film's composition", "225 to 650 °C": "self-limited growth; a dose converts or removes nearly all of the main solid within reach, so the amounts may depend on that assumed depth"}, "°C": [100, 150, 350], "Mo in a cycle": [0, 12, 16, 15], "Si in a cycle": [-0.0087, 0.048, 24, 31, 30], "Mo from the precursor alone": [0, 0.013, 0.026, 0, 0, 0, -0.013], "where_the_film_loses_almost_only_Si,_which_can't_last": "100 °C", "at_150_°C_where_the_cycles_give_no_growth": {"most_limiting_step": "MoCl* → Mo* + Cl*, in the dose and purge of SiH3Cl. Its barrier on the bare face is 1.32 eV. Made ten times faster both ways, it raises the growth a few cycles later from 0.077 to 0.68, the most of 12 tried that pile up no residue. It makes a bare adatom, which real growth may not need."}}, "RPBE": {"outcomes": {"50 to 250 °C": "no growth of MoSi2", "275 to 425 °C": "self-limited growth, off the film's composition", "450 to 575 °C": "self-limited growth, off the film's composition; a dose converts or removes nearly all of the main solid within reach, so the amounts may depend on that assumed depth", "600 to 650 °C": "self-limited growth; a dose converts or removes nearly all of the main solid within reach, so the amounts may depend on that assumed depth"}, "°C": [100, 150, 350], "Mo in a cycle": [0, 0.0056, 0.03], "Si in a cycle": [0, 0, 0.01], "Mo from the precursor alone": [0, 0.011, 0, 0, -0.0072, -0.033, "etches all within reach"], "still_changing_in_the_last_cycle": "50 and 150 °C", "at_250_°C_where_the_cycles_give_no_growth": {"left_on_each_nm2": {"MoCl*": 4.8, "Cl*": 0.32}, "most_limiting_step": "SiH3Cl* → SiH2Cl* + H*, in the dose and purge of SiH3Cl. Its barrier on the bare face is 0.36 eV. Made ten times faster both ways, it raises the growth a few cycles later from 0.11 to 0.8, the most of 11 tried that pile up no residue."}}, "rev-vdW-DF2, if every adsorbate crowds every other": {"50 to 275 °C": "no growth of MoSi2", "300 °C": "self-limited growth, off the film's composition", "325 to 650 °C": "self-limited growth; a dose converts or removes nearly all of the main solid within reach, so the amounts may depend on that assumed depth"}, "rev-vdW-DF2, if a metal atom can join or leave the film with one halogen, as at a kink": {"50 °C": "self-limited growth, off the film's composition", "75 to 225 °C": "self-limited growth, off the film's composition; a dose converts or removes nearly all of the main solid within reach, so the amounts may depend on that assumed depth", "250 to 650 °C": "self-limited growth; a dose converts or removes nearly all of the main solid within reach, so the amounts may depend on that assumed depth"}}, "one_simulated_cycle": {"about": "Only the largest amounts are given.", "doses": [{"dose": "MoCl4", "gases_given_off_less_taken_up": {"SiCl2(g)": 9.1, "SiCl4(g)": 6.0, "SiHCl3(g)": 0.17}, "left_after_its_purge": {"Cl*": 6.0, "MoCl2*": 0.48, "MoCl*": 0.21}, "change_in_solids": {"Mo(s)": 12, "Mo3Si(s)": 1.3}}, {"dose": "SiH3Cl", "gases_given_off_less_taken_up": {"H2(g)": 54, "SiH3Cl(g)": -47, "HCl(g)": 29, "SiCl2(g)": 5.6, "SiHCl3(g)": 3.2, "SiH2Cl2(g)": 0.032}, "left_after_its_purge": {"Si*": 3.8, "SiCl*": 2.8, "Cl*": 1.6}, "change_in_solids": {"MoSi2(s)": 16, "Mo(s)": -12, "Mo3Si(s)": -1.3}}]}, "simulated_window_up_to_400_°C": {"RPBE": "none", "caveat": "Within rev-vdW-DF2's window, a long dose of the precursor by itself favours solid MoCl2. It might go on decomposing on that solid, which the model can't show, so a real window may end far lower.", "solids_within_a_cycle": "The model keeps such atoms on top, for another dose to remove, so a real film may be less pure, or that solid.", "self-limited growth, without the window's other conditions": {"RPBE": "275 to 400 °C"}}}